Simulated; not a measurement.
{"formula": "BiSiTe3", "space_group": "R-3", "property": "point defect", "of": {"defect": "Br on Te's site"}, "method": {"name": "r²SCAN+rVV10 supercell at one k-point, searched from several starting structures in PBEsol, corrected for its size, and set against HSE06's band edges", "program": "VASP 6.6.1, with our DFT code for the band edges and the permittivity, and pydefect 0.10.1 for the correction"}, "notes": ["Charges from +1 to −1 were calculated, in a supercell of 50 atoms whose images lie 11.1 Å apart. There, at one mean-value k-point, away from Γ, VASP relaxed ten defect structures with PBEsol, and then, with r²SCAN+rVV10, the best at each charge that the defect held. A relaxation stops, often at its first step in the second functional, once it is predicted to gain under 4 meV more in the first or 8 meV in the second, and that gain is counted. One that runs out of steps may have up to 50 meV left. The size correction (after Kumagai and Oba) uses a static permittivity of 10 to 33 by axis.", "Br₂ is taken as no richer than at 1000 K and 1 bar, and all else is at 0 K.", "Only the nearest neighbours are listed, so longer bonds may be left out.", "The remaining notes are on the crystal's structure and ground state.", "The ground state's two gaps alone don't show whether spin–orbit coupling has inverted the bands.", "Without spin–orbit coupling, the gap in r²SCAN+rVV10 of a compound of Pb, Bi or Po can be far wider than the real one, as it is in PbTe and Bi₂Te₃.", "With spin–orbit coupling a gap in r²SCAN+rVV10 is usually too narrow, unless the bands are inverted, so it needn't be nearer the real one than the gap without."], "caution": "Some of these results are doubtful; see the notes after them.", "values": {"host_band_gap_eV": 1.24, "stable_charges": null, "transition_levels": [{"charges": "+1/0", "above_valence_band_eV": null, "below_conduction_band_eV": null}, {"charges": "0/-1", "above_valence_band_eV": null, "below_conduction_band_eV": null}], "formation_energy_with_fermi_level_at_valence_band_top_eV": {"+1": 0.13, "0": null, "-1": 2.18}, "formation_energy_with_fermi_level_in_mid_gap_eV": null, "growth_for_these_energies": {"favours_the_defect": "most", "chemical_potentials_from_elements_at_0_K_eV": {"Br": -1.11, "Te": -0.29}, "in_equilibrium_with": ["elemental Si", "solid SiBr₄ from the Materials Project", "solid BiTeBr from the Materials Project"]}, "unpaired_electrons": {"+1": 0, "0": 1, "-1": 0}}, "structure": {"cell": {"a": 7.302, "c": 21.84}, "sites": [["Bi", "6c", 0, 0, 0.1671], ["Si", "6c", 0, 0, 0.4471], ["Te", "18f", 0.002, 0.3272, 0.591]], "relaxed_in": "r²SCAN+rVV10", "starting_structure": "a calculated one from the Open Quantum Materials Database"}, "ground_state": {"method": "r²SCAN+rVV10", "program": "our DFT code", "energy_above_hull_meV_per_atom": 0, "magnetic_order": "none"}, "notes_on_the_results": {"notes": ["Aligned by the mean electrostatic potential, HSE06's valence-band top lies 0.16 eV below r²SCAN+rVV10's, and its conduction-band bottom 0.06 eV above r²SCAN+rVV10's, whose gap is 1.02 eV with the supercell's settings. These values leave out spin–orbit coupling, which narrows the ground state's gap by 0.73 eV. Unless it is said below, a deep level stays put while those edges move, so its depth changes by that edge's shift.", "At a charge of +1, it has 1 Si at 2.33 Å, where Te had 1 Si at 2.52 Å, and lies 0.3 Å off the site. At a charge of −1, it has 2 Bi at 2.91 to 3.00 Å and 1 Si at 3.02 Å, where Te had 1 Si at 2.52 Å and 1 Bi at 3.17 Å, and lies 0.7 Å off the site, and 2 Si atoms have moved 0.7 to 0.8 Å off their sites. At a charge of 0 the defect has the localised electron. It is shared by two Bi, which close from 4.38 to 3.77 Å and hold 28% and 19% of its orbital.", "The following capture's numbers are only for information, and aren't settled, since the energy of one of its two charges isn't. At a charge of 0 the defect can capture a hole from the valence-band top, which frees 0.97 eV. The atoms then move, by 9.3 amu^½ Å in mass-weighted distance, and give 0.52 eV to phonons, so the emission peaks at 0.45 eV. Of that relaxation, 0.05 eV is the correction for the cell's size, mostly for the ions' polarisation beyond it. The motion and its forces are only those within the cell. By the forces that set off that motion, the phonons' mean energy is 11 meV, and so the Huang–Rhys factor is 47. That makes the band 0.18 eV wide at half its height in the cold, and 0.39 eV at 300 K. The two states' parabolas cross 0.10 eV up, which is the classical barrier to capture without light. Any error in HSE06's gap passes into these energies.", "At a charge of 0 the electron is loosely trapped. In our tests such ones came out up to 1.1 eV deeper than in HSE06, so that charge's energy and levels aren't settled. That charge may be the lowest in mid-gap, so the energy there isn't settled.", "These numbers aren't settled, and are only for information. The charges that came out stable are +1, 0 and −1. With the Fermi level at the valence-band top, the formation energy came out at 1.10 eV at a charge of 0. A localised carrier's energy is from an orbital of the distorted cell without it, and moves with its band edge from r²SCAN to HSE06. Counted from the valence-band top, the runs put the level (+1/0) at 0.97 eV and the level (0/−1) at 1.08 eV. In mid-gap the formation energy came out at 0.74 eV."], "on_the_method": {"known_error": "Twenty donors' levels were 0.15 eV from measured ones on average, but the seven deeper than 0.1 eV were 0.4 off and the worst 1.4; formation energies were 0.5 eV off for Schottky and Frenkel pairs, nearly all in halides, and a like calculation of neutral oxygen vacancies was 0.8 eV off."}}, "run_times": {"this_property": ["Our DFT code, r²SCAN single point, 2 runs (10 atoms): 7 s (32 k-points) and 12 s (5×5×5 k-mesh) on 4 vCPUs (AMD EPYC).", "Our DFT code, r²SCAN single point with band energies, 3 runs (10 atoms): from 7 s (32 k-points, bands at 4 k-points) to 21 s (32 k-points, bands at 51 k-points) on 4 vCPUs (AMD EPYC), summing to 38 s.", "Our DFT code, HSE06 single point with band energies (10 atoms, 4×4×4 k-mesh, bands at 2 k-points): 1.7 min on 16 vCPUs (AMD EPYC).", "Our DFT code, r²SCAN DFPT Γ-point phonons, permittivity and Born charges with their ground state (10 atoms, 81 k-points, further k-points of its own for the field's response): 97 s on 16 vCPUs (AMD EPYC).", "pydefect, finite-size charge corrections, 25 runs: 2 to 4 s each on 4 vCPUs (AMD EPYC), summing to 64 s.", "Its runs, timed or not, include those on the perfect crystal, and any on an element, but not those behind its hull of competing phases."]}}